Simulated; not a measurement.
{"formula": "HfZr3Co2", "space_group": "Fmm2", "property": "magnetic ground state among collinear orders", "method": {"name": "r²SCAN", "program": "dft", "known_error": "On metals of V to Ni other than oxides and halides in our tests, it told rightly whether a magnet has a net moment or is an antiferromagnet in 82 of 96, made strong magnets' net moments 14% too large on average, and gave moments to 13 of 22 that have no magnetic order. Its competing phases and elements may have used any of our builds. Put on one zero, their energies agreed within 0.13 meV per atom in nine of ten, but about one magnetic run in fifty ended in another state."}, "notes": ["The moments are spins alone, and a site's is that within a sphere whose radius is about 0.4 of its atom's shortest bond.", "The values with spin–orbit coupling rest on a further run, with no atom moved and the spins started along c. All the others leave it out.", "r²SCAN puts the magnetic metals Cr, Fe and Co too low in energy beside many of their compounds, so one that has been made can seem unstable, most of all where that element is among its competing phases.", "Plain r²SCAN's moments in the antiferromagnetic metals that we tested were about right where the measured ones are large, but 1 to 2 μB too high where those are about 2 μB or less. Plain r²SCAN also gives moments, small or large, to many metals that have no magnetic order."], "caution": "Some of these results are doubtful; see the notes after them.", "structure": {"cell": {"a": 5.582, "b": 8.859, "c": 8.953}, "sites": [["Hf", "4a", 0, 0, 0], ["Zr", "4a", 0, 0, 0.3515], ["Zr", "8c", 0, 0.1751, 0.676], ["Co", "8b", 0.25, 0.25, 0.4272]], "relaxed_in": "r²SCAN", "starting_structure": "a calculated one from the Open Quantum Materials Database"}, "values": {"magnetic_order": "antiferromagnetic", "kind_of_order_is_decided_in_this_method": true, "net_moment_μB_per_formula_unit": 0.0, "site_moments_μB": {"Co": [0.83, -0.83]}, "with_spin_orbit": {"sizes_of_spin_moments_μB": {"Co": 0.83}}, "without_it_on_the_same_k_points": {"sizes_of_spin_moments_μB": {"Co": 0.84}}, "list_of_orders": [{"order": "the ground state's order (spins opposed in all of the Co–Co pairs at 2.78 Å, none at 4.43 Å and all at 4.46 Å)", "energy_meV_per_magnetic_atom": -20}, {"order": "spins opposed in all of the Co–Co pairs at 2.78 Å, all at 4.43 Å and none at 4.46 Å", "energy_meV_per_magnetic_atom": -16.8}, {"order": "parallel spins (0.5 μB on Co)", "energy_meV_per_magnetic_atom": 0}, {"order": "spins opposed in half of the Co–Co pairs at 2.78 Å, half at 4.43 Å and half at 4.46 Å (0.5 μB on Co)", "energy_meV_per_magnetic_atom": 1.3}]}, "ground_state": {"method": "r²SCAN", "program": "dft", "energy_above_hull_meV_per_atom": 68}, "notes_on_the_results": {"notes": ["By their coarse meshes of k-points, the list's energies can be several meV off.", "Spins are opposed in all of the Co–Co pairs at 2.79 Å. The spins form alternating (101) layers, 2.4 Å apart.", "This is the lowest state found from ten collinear starts. The list's distances and energies, per Co, are from rougher runs with fewer k-points, on the structure relaxed from parallel spins. With the two compared states relaxed and with the full k-points, this state lies 22 meV per Co below parallel spins. The list leaves out further states, from +1.3 up."]}}